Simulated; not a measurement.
{"title": "Selective deposition: a molecule's loss from a full layer of SiMe₃(NMe₂) [(dimethylamino)trimethylsilane] on amorphous TiO₂ with 4.1 OH per nm², by H₂ [hydrogen]", "notation": "A star marks what is bound to the surface. Where an atom or a bond is called the face's, it may be the layer's.", "scope": "Only a few sorts of loss were searched, and “the by-product” is whatever leaves the layer. No other isomer of what leaves was searched.", "series": [{"series": "Selective deposition: a molecule's loss from a layer of SiMe₃(NMe₂) [(dimethylamino)trimethylsilane] on each surface, by H₂ [hydrogen]", "what_changes": "the surface"}, {"series": "Selective deposition: a molecule's loss from a layer of each inhibitor on amorphous TiO₂ with 4.1 OH per nm², by H₂ [hydrogen]", "what_changes": "the inhibitor"}, {"series": "Selective deposition: a molecule's loss from a layer of SiMe₃(NMe₂) [(dimethylamino)trimethylsilane] on amorphous TiO₂ with 4.1 OH per nm², by each co-reactant", "what_changes": "the co-reactant"}], "method": {"slab": "The slab is a free film of fixed area, which a learned potential quenched from the melt and r²SCAN+rVV10 relaxed. Its lower part is held, and its back is bare. r²SCAN+rVV10 chose the places of three split water molecules on top, and found none of the potential's annealed forms lower. It carries a layer of SiC₃H₉ from SiMe₃(NMe₂), held by Si–O bonds, in place of some of the face's H (SiMe₃(NMe₂) + H* → SiC₃H₉* + C₂H₇N), with 5 in the cell, or 3.4 per nm². Learned potentials proposed that packing, and it's full by our own criterion. For each sort of loss up to three molecules were tried, from the half that the potential finds better held (or the nearest pairs, for a disulfide), and the easiest is given. A weaker one may go sooner, and the last ones later. For this record DFT relaxed all but the 47 held atoms of the slab's 177 (Ti₃₆Si₅C₁₅H₄₆O₇₅), in a periodic cell of 13.00 by 13.00 Å at 120° (1.46 nm²) that is 32.5 Å high.", "dft": "Plane-wave PAW DFT, with a cutoff of 540 eV (around which the plane waves fade out), the Γ point alone, Gaussian smearing of 0.01 eV and a dipole correction. Each gas is one molecule in a box, at the same cutoff. Structures were converged on r²SCAN+rVV10's own forces, to 0.03 eV/Å unless a doubt says otherwise, by our optimiser, in which a learned potential only chooses the next point. Each energy is then a single point with a search for lower electronic states, magnetic ones included. The values in HSE06-D3(BJ), optB88-vdW, rev-vdW-DF2 and ωB97M-V are such single points on r²SCAN+rVV10's structures, and not those methods' own minima or saddles.", "search_for_poses": "The bound state is the lowest unreacted one that the searches for reactions met, so only places near the reacting sites were tried.", "search_for_reactions": "The sorts of reaction were chosen by rule, from the molecule's groups and the face's sites. Each was searched with the potential PET-MAD (PET-MAD-S 1.6, learned from r²SCAN without spin), with D3(BJ) added, from many docked starts at a few sites of each kind, by climbing from half-made bonds and by driving them. DFT followed the likeliest paths of the likeliest sorts, going by their tops and by how firmly their products are held. A product is its own path's, and a lower one may lie at another site. A saddle has a negative curvature in DFT, and was followed down on both sides. No barrier was searched for between the gas, the bound state and a path's own start. A lower path, or another reaction altogether, may exist.", "warnings": "The optimiser's points go through the program's interface for dynamics, which can warn of a trajectory's energy whenever the search jumps to an unrelated structure. A real change of electronic state at a given structure shows against its single point, and is then listed as a doubt.", "states": "All of these are r²SCAN+rVV10's, unless a key names another method. An atom's number is its place in the cell, and a bonded neighbour is any atom within about 1.3 times the sum of the covalent radii, which at a saddle can be a mere contact. Energies count from the surface before the step, with any arriving gas far away. An imaginary wavenumber is from DFT's curvature along a direction that the optimiser's model gave, so its size is a lower limit. A slab's gap and edges are those of the whole thin slab at its k-points, surface states and underside included, so they aren't the material's own. Where a molecule has no bound empty level, its LUMO is a state of its box. The dipole is the whole cell's, and is positive where its positive end is on top. Lists of vibrations hold the other atoms still, and so can give a smaller imaginary one. Positions are those of the molecule and the atoms that hold it, with the vacuum along +z."}, "known_errors": ["This method's transition states missed our check against measurements: r²SCAN+rVV10 put 18 of 19, mostly of small molecules on silicon and metals, lower against the gas than experiments do, and was off by 0.38 eV on average (76% of their mean size, or 3.7 decades in a rate at 250 °C), and rev-vdW-DF2 by 0.30 eV (59%). A second check judged r²SCAN+rVV10's mean errors by pass marks that we fixed beforehand. Its measurements are mostly of small molecules, and its desorptions mostly of weakly bound ones, near 200 K. The 55 free-energy barriers to desorption from metals were 22% off, mostly too high, which passes, but is no better than guessing one value for all (rev-vdW-DF2 was 30% off, mostly too low, and misses). Without Au and Ag r²SCAN+rVV10's error is 32%, which would miss. The 31 on bare oxides and graphite were 18% off, which passes (rev-vdW-DF2 was 29% off, and misses). The 20 prefactors of desorption were 1.5 decades off, mostly too high, which only just passes, but is no better than guessing one value for all. The 16 free-energy barriers to a first reaction on metals were 26% off, mostly too low, which misses (rev-vdW-DF2 was 26% off, mostly too low, and misses). The 14 free-energy barriers to a layer's decomposition on metals were 51% off, mostly too high, which misses, and is no better than guessing one value for all (rev-vdW-DF2 was 50% off, and misses). The worst was four times too high, in a perfect layer that left its fragments no free site, and 3 more layers gave no value. The 10 chances that a precursor reacts at a collision were 4.2 decades off, too high in 8, which misses, and is no better than guessing one value for all (rev-vdW-DF2 was 4.0 decades off, too high in 8, and misses). About half of those references are our estimates from the dose that saturates a face, whereas the calculation is for its best site. The 12 chances that H₂ or CH₄ reacts at a collision with a metal were 1.6 decades off, too high in 12, which passes (rev-vdW-DF2 was 1.0 decades off, too high in 10, and passes). The 43 full layers' densities were 27% off, which misses. On metals the outcome was right for 42 of 43 molecules that react on heating, and 18 of 27 that leave whole, which misses. Another 5 of its slowest cases hadn't ended. No rate was checked for a precursor of Mo, Ru or Hf, on a native oxide, or for any precursor on a layer.", "Outside the rates, energies are electronic ones, extrapolated to no smearing, with no zero-point, thermal or entropy terms and no spin–orbit coupling. They hold for this slab and coverage, and the slab's size wasn't varied for this case.", "The layer is one small, perfect patch, and its neighbours' rearranging adds noise to every energy. A molecule beside a gap, a step or an earlier loss may go much sooner. One that has made further bonds to the face or to its neighbours, which this layer leaves out, may go much later.", "These are calculated steps on ideal slabs, and no forecast of whether or where a film grows, even where the methods agree. A rule that we built on such steps called 22 of 50 published cases of selective deposition rightly (44%), where always saying “no selectivity” gets 25."], "binding": {"value": {"quantity": "adsorption energy, which is negative where it binds. With its sign turned it's the barrier to desorption, if none lies in the way of adsorption", "eV": {"r²SCAN+rVV10": -0.1, "HSE06-D3(BJ)": -0.11, "optB88-vdW": -0.14, "rev-vdW-DF2": -0.09, "ωB97M-V": -0.13}, "agreement": "The slab's 5 methods with dispersion agree on the sign, and span 0.05 eV, about a value near zero."}, "held_by": "no bond or hydrogen bond, going by distances", "shortest_distances_Å": {"its H to the face's Ti": 3.3}, "states": {"the surface alone": {"bonded_neighbours_Å": {"O71": "Ti43 1.76, Ti100 1.92", "Ti100": "O11 1.78, O111 1.81, O89 1.88, O71 1.92, O50 2.20"}, "bader_charges_e": {"O71": -1.11, "Ti100": 2.33}, "gap_eV": {"r²SCAN+rVV10": 3.03, "HSE06-D3(BJ)": 4.17}, "band_edges_from_the_vacuum_eV": {"r²SCAN+rVV10": {"highest_filled": -6.64, "lowest_empty": -3.6}, "HSE06-D3(BJ)": {"highest_filled": -7.31, "lowest_empty": -3.14}}, "dipole_e_Å": 1.06}, "the free molecule": {"bonded_neighbours_Å": {"H178": "H179 0.74", "H179": "H178 0.74"}, "bader_charges_e": {"H178": 0.0, "H179": 0.0}, "homo_lumo_gap_eV": {"r²SCAN+rVV10": 10.91, "HSE06-D3(BJ)": 11.49}}, "the bound molecule": {"bonded_neighbours_Å": {"O71": "Ti43 1.76, Ti100 1.92", "Ti100": "O11 1.78, O111 1.81, O89 1.88, O71 1.92, O50 2.20", "H178": "H179 0.75", "H179": "H178 0.75"}, "bader_charges_e": {"O71": -1.11, "Ti100": 2.33, "H178": 0.0, "H179": 0.0, "sum over the atoms from the gas": 0.0}, "gap_eV": {"r²SCAN+rVV10": 3.03, "HSE06-D3(BJ)": 4.16}, "dipole_e_Å": 1.06}}, "vibrations": {"method": "r²SCAN+rVV10, harmonic, with imaginary wavenumbers written as negative", "moving_atoms": "H2", "zero_point_energy_less_the_reactants_eV": 0.07, "wavenumbers_per_cm": [4365, 325, 279, 255, 230, 105]}, "positions_Å": "O11 5.25 20.39 13.92; Ti43 3.52 17.67 14.42; O50 7.01 18.20 13.92; O71 4.82 18.08 15.53; O89 7.76 20.27 15.43; Ti100 6.02 19.58 15.32; O111 5.46 20.40 16.83; H178 7.43 16.46 16.53; H179 6.70 16.54 16.42"}, "reactions": [{"sort": "the group's replacement by the co-reactant", "equation": "C₃H₉OSi* + H₂ → C₃H₁₀OSi + H*", "reacting_bonds": {"where_the_path's_search_began": "at a Ti atom bonded to four O, for the first molecule that was tried", "bonds_to_form": ["H179–O110", "H178–Ti49"], "bonds_to_break": ["H178–H179"], "bonds_free_to_break_or_stay": ["O110–Ti49"]}, "outcome": "One saddle was found on the path.", "values": [{"quantity": "barrier, from the bound molecule to the highest saddle", "eV": {"r²SCAN+rVV10": 1.7, "HSE06-D3(BJ)": 1.74, "optB88-vdW": 1.83, "rev-vdW-DF2": 1.76, "ωB97M-V": 1.82}, "agreement": "The slab's 5 methods with dispersion span 0.13 eV, or 8% of r²SCAN+rVV10's value."}, {"quantity": "energy of the highest saddle, from the reactants apart", "eV": {"r²SCAN+rVV10": 1.61, "HSE06-D3(BJ)": 1.63, "optB88-vdW": 1.69, "rev-vdW-DF2": 1.67, "ωB97M-V": 1.69}, "agreement": "The slab's 5 methods with dispersion agree on the sign, and span 0.08 eV, or 5% of r²SCAN+rVV10's value."}, {"quantity": "reaction energy with all the products on the surface, from the reactants apart", "eV": {"r²SCAN+rVV10": 1.56, "HSE06-D3(BJ)": 1.54, "optB88-vdW": 1.63, "rev-vdW-DF2": 1.63, "ωB97M-V": 1.49}, "agreement": "The slab's 5 methods with dispersion agree on the sign, and span 0.14 eV, or 9% of r²SCAN+rVV10's value."}, {"quantity": "reaction energy with the by-product in the gas, from the reactants apart", "eV": {"r²SCAN+rVV10": 2.17, "HSE06-D3(BJ)": 2.15, "optB88-vdW": 2.36, "rev-vdW-DF2": 2.12, "ωB97M-V": 2.05}, "agreement": "The slab's 5 methods with dispersion agree on the sign, and span 0.31 eV, or 14% of r²SCAN+rVV10's value."}, {"quantity": "desorption energy of the by-product, which includes the surface's relaxation afterwards, with no barrier searched for", "eV": {"r²SCAN+rVV10": 0.62, "HSE06-D3(BJ)": 0.61, "optB88-vdW": 0.73, "rev-vdW-DF2": 0.49, "ωB97M-V": 0.56}, "agreement": "The slab's 5 methods with dispersion agree on the sign, and span 0.24 eV, or 39% of r²SCAN+rVV10's value."}], "states": [{"state": "the path's start", "is": "a minimum", "energy_eV": -0.02, "lengths_Å": {"H179–O110": 2.54, "H178–Ti49": 4.33, "H178–H179": 0.74, "O110–Ti49": 1.81}}, {"state": "the saddle", "is": "a saddle", "energy_eV": 1.61, "lengths_Å": {"H179–O110": 1.11, "H178–Ti49": 1.89, "H178–H179": 1.14, "O110–Ti49": 2.06}, "angles_deg": {"H178–H179–O110": 144, "Ti49–O110–H179": 71, "H179–H178–Ti49": 79, "O110–Ti49–H178": 65}, "imaginary_wavenumber_per_cm": 668, "bonded_neighbours_Å": {"Ti49": "O51 1.80, O102 1.80, O86 1.83, O110 2.06, H178 1.89, H179 2.01", "O110": "H179 1.11, Si152 1.67, Ti49 2.06", "H178": "Ti49 1.89", "H179": "O110 1.11, Ti49 2.01"}, "bader_charges_e": {"Ti49": 2.26, "O110": -1.45, "H178": -0.47, "H179": 0.5}, "gap_eV": {"r²SCAN+rVV10": 2.77, "HSE06-D3(BJ)": 3.86}, "dipole_e_Å": 1.15}, {"state": "the path's end", "is": "a minimum", "energy_eV": 1.56, "lengths_Å": {"H179–O110": 0.98, "H178–Ti49": 1.8, "H178–H179": 1.55, "O110–Ti49": 2.17}, "bonded_neighbours_Å": {"Ti49": "H178 1.80, O102 1.80, O51 1.80, O86 1.85, O110 2.17", "O110": "H179 0.98, Si152 1.69, Ti49 2.17", "H178": "Ti49 1.80", "H179": "O110 0.98"}, "bader_charges_e": {"Ti49": 2.22, "O110": -1.46, "H178": -0.5, "H179": 0.6}, "gap_eV": {"r²SCAN+rVV10": 2.74, "HSE06-D3(BJ)": 3.82}, "dipole_e_Å": 1.29}, {"state": "the surface after the step", "is": "a minimum", "lengths_Å": {"H178–Ti49": 1.71}, "bonded_neighbours_Å": {"Ti49": "H178 1.71, O86 1.78, O102 1.80, O51 1.81", "H178": "Ti49 1.71"}, "bader_charges_e": {"Ti49": 2.17, "H178": -0.48}, "gap_eV": {"r²SCAN+rVV10": 2.98, "HSE06-D3(BJ)": 4.12}, "band_edges_from_the_vacuum_eV": {"r²SCAN+rVV10": {"highest_filled": -6.8, "lowest_empty": -3.82}, "HSE06-D3(BJ)": {"highest_filled": -7.46, "lowest_empty": -3.34}}, "dipole_e_Å": 0.89}, {"state": "the leaving gas", "is": "a molecule of SiC₃H₁₀O", "lengths_Å": {"H179–O110": 0.96}, "bonded_neighbours_Å": {"O110": "H179 0.96, Si152 1.66", "H179": "O110 0.96"}, "bader_charges_e": {"O110": -1.43, "H179": 0.58}, "homo_lumo_gap_eV": {"r²SCAN+rVV10": 6.58, "HSE06-D3(BJ)": 6.97}}], "vibrations_at_its_top": {"method": "r²SCAN+rVV10, harmonic, with imaginary wavenumbers written as negative", "moving_atoms": "C3H11OSiTi", "zero_point_energy_less_the_reactants_eV": 0.1, "wavenumbers_per_cm": [3110, 3103, 3102, 3097, 3095, 3092, 3017, 3015, 3013, 1994, 1547, 1462, 1451, 1446, 1444, 1440, 1433, 1276, 1270, 1268, 1141, 1083, 879, 860, 853, 799, 764, 756, 697, 686, 666, 638, 516, 460, 401, 366, 305, 283, 254, 229, 216, 210, 188, 164, 142, 119, 79, 60, 55, 44, -653]}, "positions_Å": {"the saddle": "Ti49 9.55 1.93 16.70; O51 10.83 2.41 15.54; O86 8.15 3.08 16.40; O102 8.82 0.33 16.30; O110 9.74 2.85 18.54; Si152 10.01 4.20 19.49; C153 11.82 4.20 19.92; H154 12.06 5.03 20.60; H155 12.10 3.27 20.42; H156 12.45 4.31 19.03; C157 9.49 5.68 18.50; H158 10.13 5.83 17.63; H159 9.55 6.59 19.12; H160 8.46 5.58 18.15; C161 8.99 4.01 21.04; H162 7.92 3.94 20.81; H163 9.13 4.87 21.70; H164 9.27 3.12 21.59; H178 10.56 0.95 17.97; H179 10.30 1.88 18.56", "the surface after the step": "Ti49 9.51 1.96 16.59; O51 10.88 2.44 15.50; O86 8.19 3.15 16.46; O102 8.93 0.27 16.47; H178 10.10 2.11 18.19"}}, {"sort": "the group's removal with the co-reactant", "equation": "C₃H₉Si* + H₂ → C₃H₁₀Si + H*", "reacting_bonds": {"where_the_path's_search_began": "with its hydrogen going to an O atom bonded to one Si and two Ti, for the third molecule that was tried", "bonds_to_form": ["Si165–H178", "H179–O92"], "bonds_to_break": ["H178–H179", "Si165–O92"]}, "outcome": "One saddle was found on the path.", "values": [{"quantity": "barrier, from the bound molecule to the highest saddle", "eV": {"r²SCAN+rVV10": 2.19, "HSE06-D3(BJ)": 2.21, "optB88-vdW": 2.18, "rev-vdW-DF2": 2.1, "ωB97M-V": 2.31}, "agreement": "The slab's 5 methods with dispersion span 0.21 eV, or 10% of r²SCAN+rVV10's value."}, {"quantity": "energy of the highest saddle, from the reactants apart", "eV": {"r²SCAN+rVV10": 2.1, "HSE06-D3(BJ)": 2.11, "optB88-vdW": 2.04, "rev-vdW-DF2": 2.01, "ωB97M-V": 2.18}, "agreement": "The slab's 5 methods with dispersion agree on the sign, and span 0.17 eV, or 8% of r²SCAN+rVV10's value."}, {"quantity": "reaction energy with all the products on the surface, from the reactants apart", "eV": {"r²SCAN+rVV10": 0.76, "HSE06-D3(BJ)": 0.63, "optB88-vdW": 0.78, "rev-vdW-DF2": 0.76, "ωB97M-V": 0.73}, "agreement": "The slab's 5 methods with dispersion agree on the sign, and span 0.15 eV, or 20% of r²SCAN+rVV10's value."}, {"quantity": "reaction energy with the by-product in the gas, from the reactants apart", "eV": {"r²SCAN+rVV10": 1.06, "HSE06-D3(BJ)": 1.11, "optB88-vdW": 1.29, "rev-vdW-DF2": 0.98, "ωB97M-V": 1.15}, "agreement": "The slab's 5 methods with dispersion agree on the sign, and span 0.31 eV, or 29% of r²SCAN+rVV10's value."}, {"quantity": "desorption energy of the by-product, which includes the surface's relaxation afterwards, with no barrier searched for", "eV": {"r²SCAN+rVV10": 0.3, "HSE06-D3(BJ)": 0.48, "optB88-vdW": 0.51, "rev-vdW-DF2": 0.23, "ωB97M-V": 0.42}, "agreement": "The slab's 5 methods with dispersion agree on the sign, and span 0.28 eV, or 93% of r²SCAN+rVV10's value."}], "states": [{"state": "the saddle", "is": "a saddle", "energy_eV": 2.1, "lengths_Å": {"Si165–H178": 1.83, "H179–O92": 1.71, "H178–H179": 0.79, "Si165–O92": 2.46}, "angles_deg": {"H179–H178–Si165": 80, "O92–Si165–H178": 68, "H178–H179–O92": 158, "Si165–O92–H179": 49}, "imaginary_wavenumber_per_cm": 271, "bonded_neighbours_Å": {"O92": "Ti94 1.90, Ti82 1.91", "Si165": "H178 1.83, H179 1.87, C170 1.84, C166 1.84, C174 1.87", "H178": "H179 0.79, Si165 1.83", "H179": "H178 0.79, Si165 1.87"}, "bader_charges_e": {"O92": -1.21, "Si165": 2.9, "H178": -0.17, "H179": 0.15}, "gap_eV": {"r²SCAN+rVV10": 3.12, "HSE06-D3(BJ)": 4.28}, "dipole_e_Å": 1.42}, {"state": "the path's end", "is": "a minimum", "energy_eV": 0.76, "lengths_Å": {"Si165–H178": 1.49, "H179–O92": 0.97, "H178–H179": 2.53, "Si165–O92": 3.35}, "bonded_neighbours_Å": {"O92": "H179 0.97, Ti94 1.98, Ti82 1.99", "Si165": "H178 1.49, C170 1.87, C174 1.88, C166 1.88", "H178": "Si165 1.49", "H179": "O92 0.97"}, "bader_charges_e": {"O92": -1.26, "Si165": 2.89, "H178": -0.71, "H179": 0.63}, "gap_eV": {"r²SCAN+rVV10": 3.0, "HSE06-D3(BJ)": 4.13}, "dipole_e_Å": 1.06}, {"state": "the surface after the step", "is": "a minimum", "lengths_Å": {"H179–O92": 0.98}, "bonded_neighbours_Å": {"O92": "H179 0.98, Ti94 1.98, Ti82 1.98", "H179": "O92 0.98"}, "bader_charges_e": {"O92": -1.26, "H179": 0.63}, "gap_eV": {"r²SCAN+rVV10": 3.04, "HSE06-D3(BJ)": 4.17}, "band_edges_from_the_vacuum_eV": {"r²SCAN+rVV10": {"highest_filled": -6.59, "lowest_empty": -3.55}, "HSE06-D3(BJ)": {"highest_filled": -7.26, "lowest_empty": -3.09}}, "dipole_e_Å": 1.11}]}], "rates": {"about": "Rates are by transition-state theory, from each named method's energies on r²SCAN+rVV10's structures, with a value for each temperature. The spread is the range of the methods' logarithms. rev-vdW-DF2 and optB88-vdW are close kin, so their agreement shows little. Gases are ideal, with their translation, rigid rotation, symmetry number and spin. Calculated vibrations are r²SCAN+rVV10's harmonic ones, of the whole molecule and of the surface's light atoms that it engages. A small imaginary one counts as real, and any under 50 cm⁻¹ is raised to that. Estimated vibrations come from a rule of ours, which turns a gas's rigid motions into soft vibrations and is fitted to calculated ones, so their prefactors are only typical ones. On 919 calculated states, most of them outside that fit, it misses the free energy's thermal part by 12% on average (about 13-fold in a rate at 280 °C), and by far more with bulky ligands, so it's shifted to match a like calculated state where there is one. Every site is taken to cover 0.2 nm², to match the calculated one, to ignore its neighbours and to trap each molecule that strikes it while it's empty. Desorption follows from that by detailed balance. “At once” marks a constant over kT/h, about 10¹³ s⁻¹, where this theory fails and no spread is given. A reaction's rate is how fast an unreacted site is converted for good, if that were its only reaction. A layer's group that leaves as a molecule counts as lost only once it's in the gas. The rate includes the wait for a molecule, so it can't exceed the collisions, and methods that all reach that limit may still differ on the barrier. Tunnelling, other conformers and a weakly bound molecule's free gliding are left out, so the spread isn't the whole error. These are single steps on an ideal face, and not rates of growth.", "celsius": [150, 250, 350, 450], "gas_pressure_Pa": 10, "log10_collisions_with_a_site_per_second": [5.3, 5.2, 5.2, 5.1], "the_whole_molecule": {"vibrations": "calculated", "entropy_of_adsorption_J_per_mol_K_at_250_C_and_1_bar": -84, "desorption": {"log10_rate_constant_per_second": {"r²SCAN+rVV10": ["at once", "at once", "at once", "at once"], "rev-vdW-DF2": ["at once", "at once", "at once", "at once"], "optB88-vdW": [12.9, 13.0, 13.0, 13.1], "HSE06-D3(BJ)": ["at once", "at once", "at once", "at once"], "ωB97M-V": [12.9, "at once", 13.1, 13.1]}}, "log10_share_of_sites_taken_if_it_did_not_react": {"r²SCAN+rVV10": [-8.1, -8.2, -8.2, -8.2], "rev-vdW-DF2": [-8.2, -8.3, -8.3, -8.3], "optB88-vdW": [-7.6, -7.8, -7.9, -7.9], "HSE06-D3(BJ)": [-8.0, -8.0, -8.1, -8.1], "ωB97M-V": [-7.7, -7.8, -7.9, -8.0], "spread": [0.6, 0.5, 0.4, 0.4]}}, "reactions": [{"equation": "C₃H₉OSi* + H₂ → C₃H₁₀OSi + H*", "vibrations": "calculated", "over_its_transition_state_from_the_bound_molecule": {"log10_prefactor_per_second_at_250_C": 10.9, "arrhenius_activation_energy_eV_at_250_C": {"r²SCAN+rVV10": 1.66, "rev-vdW-DF2": 1.72, "optB88-vdW": 1.79, "HSE06-D3(BJ)": 1.7, "ωB97M-V": 1.78}, "log10_rate_constant_per_second": {"r²SCAN+rVV10": [-9.0, -5.2, -2.6, -0.7], "rev-vdW-DF2": [-9.6, -5.7, -3.0, -1.1], "optB88-vdW": [-10.5, -6.4, -3.6, -1.6], "HSE06-D3(BJ)": [-9.4, -5.5, -2.9, -1.0], "ωB97M-V": [-10.4, -6.3, -3.6, -1.6], "spread": [1.5, 1.2, 1.0, 0.9]}}, "log10_reverse_rate_constant_per_second": {"r²SCAN+rVV10": ["at once", "at once", "at once", 13.1], "rev-vdW-DF2": ["at once", "at once", "at once", 13.2], "optB88-vdW": ["at once", "at once", 13.0, 13.0], "HSE06-D3(BJ)": [12.7, 12.7, 12.8, 12.8], "ωB97M-V": [11.4, 11.7, 11.9, 12.0], "spread": [null, null, null, 1.2]}, "desorption_of_its_by_product": {"log10_prefactor_per_second_at_250_C": 18.0, "arrhenius_activation_energy_eV_at_250_C": {"r²SCAN+rVV10": 0.52, "optB88-vdW": 0.63}, "log10_rate_constant_per_second": {"r²SCAN+rVV10": [11.8, 13.0, "at once", "at once"], "rev-vdW-DF2": ["at once", "at once", "at once", "at once"], "optB88-vdW": [10.4, 11.9, 12.9, "at once"], "HSE06-D3(BJ)": [11.9, "at once", "at once", "at once"], "ωB97M-V": [12.5, "at once", "at once", "at once"]}}, "log10_chance_that_a_colliding_molecule_reacts_before_it_leaves": {"r²SCAN+rVV10": [-23.8, -19.0, -16.1, -14.1], "rev-vdW-DF2": [-23.6, -19.4, -16.5, -14.5], "optB88-vdW": [-26.0, -20.5, -17.0, -14.8], "HSE06-D3(BJ)": [-23.5, -18.9, -16.2, -14.3], "ωB97M-V": [-23.4, -19.4, -16.7, -14.7], "spread": [2.6, 1.6, 0.9, 0.7]}, "log10_rate_per_site_per_second_if_it_were_the_only_reaction": {"r²SCAN+rVV10": [-18.5, -13.8, -10.9, -9.0], "rev-vdW-DF2": [-18.3, -14.2, -11.4, -9.4], "optB88-vdW": [-20.7, -15.3, -11.9, -9.7], "HSE06-D3(BJ)": [-18.2, -13.7, -11.0, -9.1], "ωB97M-V": [-18.1, -14.2, -11.5, -9.5], "spread": [2.6, 1.6, 1.0, 0.7]}}, {"equation": "C₃H₉Si* + H₂ → C₃H₁₀Si + H*", "vibrations": "calculated and estimated", "over_its_transition_state_from_the_bound_molecule": {"log10_prefactor_per_second_at_250_C": 10.9, "log10_rate_constant_per_second": {"r²SCAN+rVV10": [-16.1, -10.9, -7.4, -4.9], "rev-vdW-DF2": [-15.0, -10.0, -6.7, -4.3], "optB88-vdW": [-15.9, -10.8, -7.3, -4.8], "HSE06-D3(BJ)": [-16.3, -11.1, -7.6, -5.1], "ωB97M-V": [-17.5, -12.0, -8.4, -5.7], "spread": [2.5, 2.0, 1.7, 1.4]}}, "log10_rate_per_site_per_second_if_it_were_the_only_reaction": {"r²SCAN+rVV10": [-24.2, -19.1, -15.6, -13.1], "rev-vdW-DF2": [-23.2, -18.3, -14.9, -12.5], "optB88-vdW": [-23.5, -18.6, -15.2, -12.7], "HSE06-D3(BJ)": [-24.3, -19.2, -15.7, -13.2], "ωB97M-V": [-25.2, -19.9, -16.3, -13.7], "spread": [2.0, 1.6, 1.4, 1.2]}}]}, "notes_on_the_results": {"doubts": ["This is one patch of 1.5 nm² of one glass, whose sites differ from each other and from other patches'. It has a hollow about 5 Å deep. In r²SCAN+rVV10 its three water molecules gain 1.35, 1.05 and 0.44 eV in turn, so the last is too weakly bound to stay even in moist air, and the second would probably desorb in a hot, dry reactor."]}, "run_times": ["r²SCAN+rVV10 relaxation, with the learned potential PET-MAD choosing the steps, 10 runs (164 to 179 atoms): 74 to 325 s each on 16 vCPUs (AMD EPYC, Intel Xeon).", "r²SCAN+rVV10 single point, with a search for lower electronic states, 16 runs (164 to 179 atoms): 130 to 359 s each on 16 vCPUs (AMD EPYC, Intel Xeon).", "r²SCAN+rVV10 relaxation of a molecule in the DFT code, with the learned potential PET-MAD choosing the steps, 3 runs (2 to 15 atoms): 13 to 48 s each on 8 vCPUs (AMD EPYC, Intel Xeon).", "r²SCAN+rVV10 single point of a molecule in the DFT code, with a search for lower electronic states, 3 runs (2 to 15 atoms): 18 to 51 s each on 8 vCPUs (AMD EPYC, Intel Xeon).", "search for the step's paths with the learned potential PET-MAD and D3(BJ), 2 runs (179 atoms): 4,249 to 4,394 s each on 32 vCPUs (AMD EPYC, Intel Xeon).", "r²SCAN+rVV10 search for saddles and their ends in the DFT code, with the learned potential PET-MAD choosing the steps, 2 runs (179 atoms): 968 to 2,374 s each on 16 vCPUs (AMD EPYC).", "anneals by molecular dynamics, and relaxations with a learned potential, and not DFT, 2 runs (164 to 165 atoms): 53 to 65 s each on one shared H100.", "rev-vdW-DF2 single point of a molecule in the DFT code, with a search for lower electronic states, 3 runs (2 to 15 atoms): 10 to 33 s each on 8 vCPUs (AMD EPYC, Intel Xeon).", "optB88-vdW single point of a molecule in the DFT code, with a search for lower electronic states, 3 runs (2 to 15 atoms): 10 to 36 s each on 8 vCPUs (AMD EPYC, Intel Xeon).", "HSE06-D3(BJ) single point of a molecule in the DFT code, with a search for lower electronic states, 3 runs (2 to 15 atoms): 9 to 49 s each on 8 vCPUs (AMD EPYC, Intel Xeon).", "ωB97M-V single point of a molecule in the DFT code, with a search for lower electronic states, 3 runs (2 to 15 atoms): 25 to 130 s each on 8 vCPUs (AMD EPYC, Intel Xeon).", "rev-vdW-DF2 single point, with a search for lower electronic states (177 atoms): 112 s on 16 vCPUs (AMD EPYC).", "optB88-vdW single point, with a search for lower electronic states (177 atoms): 101 s on 16 vCPUs (AMD EPYC).", "HSE06-D3(BJ) single point, with a search for lower electronic states (177 atoms): 21 s on one H200.", "ωB97M-V single point, with a search for lower electronic states (177 atoms): 54 s on one H200.", "rev-vdW-DF2 single points on 4 structures in the DFT code, with a search for lower electronic states, 2 runs (179 atoms): 344 to 377 s each on 16 vCPUs (AMD EPYC).", "optB88-vdW single points on 4 structures in the DFT code, with a search for lower electronic states, 2 runs (179 atoms): 355 to 432 s each on 16 vCPUs (AMD EPYC).", "HSE06-D3(BJ) single points on 4 structures in the DFT code, with a search for lower electronic states, 2 runs (179 atoms): 74 to 112 s each on one H200.", "ωB97M-V single points on 4 structures in the DFT code, with a search for lower electronic states, 2 runs (179 atoms): 205 to 206 s each on one H200.", "r²SCAN+rVV10 force constants by finite differences in the DFT code, 9 runs (164 to 179 atoms): 145 to 4,088 s each on 16 vCPUs (AMD EPYC, Intel Xeon).", "r²SCAN+rVV10 force constants by finite differences in the DFT code, 2 runs (2 to 15 atoms): 25 to 1,119 s each on 8 vCPUs (AMD EPYC, Intel Xeon)."]}